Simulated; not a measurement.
{"formula": "Cs4BiSbCl12", "space_group": "I4_1/amd", "property": "electric field gradients and quadrupole couplings", "method": {"name": "r²SCAN+rVV10", "program": "dft", "known_error": "In our tests on 74 crystals, 83 quadrupole couplings of various elements lay typically 10% from the measured ones, and within 25% four times in five, though small ones can be far off."}, "notes": ["The gradients are for atoms at rest. Vzz is the tensor's principal value of largest size. A coupling is the size of eQVzz/h, for the isotope's tabulated quadrupole moment Q (Stone, IAEA, INDC(NDS)-0833, 2021, and for Bi arXiv:2503.19488). A site's number counts its element's sites in the structure's order. The gradients are calculated with harder PAW data than usual, which can change the gradients at elements other than Bi by about a tenth.", "Spin–orbit coupling is left out, which can move the gradients at and beside Bi and Sb. In our tests it moved some heavy elements' by next to nothing, and Bi's in Bi₂Se₃ by over half."], "caution": "The crystal's structure or ground state is in some doubt; see the notes after the results.", "structure": {"origin_choice": 2, "cell": {"a": 10.331, "c": 20.942}, "sites": [["Cs", "16f", 0.2304, 0, 0], ["Bi", "4a", 0, 0.75, 0.125], ["Sb", "4b", 0, 0.25, 0.375], ["Cl", "8e", 0, 0.25, 0.004], ["Cl", "8e", 0, 0.25, 0.2603], ["Cl", "16h", 0, 0.0119, 0.1302], ["Cl", "16h", 0, 0.0178, 0.3759]], "relaxed_in": "r²SCAN+rVV10", "starting_structure": "a calculated one from the Materials Project"}, "values": {"sites": {"Cs": {"Vzz_1e21_V_per_m2": -2.84, "asymmetry": 0.0, "isotope": "133Cs", "quadrupole_coupling_size_MHz": 0.235, "highest_NQR_line_MHz": 0.05}, "Bi": {"Vzz_1e21_V_per_m2": -1.53, "asymmetry": 0.0, "Vzz_axis": "along c (towards a neighbouring Cl)", "isotope": "209Bi", "quadrupole_coupling_size_MHz": 15.6, "highest_NQR_line_MHz": 2.6}, "Sb": {"Vzz_1e21_V_per_m2": 0.54, "asymmetry": 0.0, "isotope": "121Sb", "quadrupole_coupling_size_MHz": 7.14, "highest_NQR_line_MHz": 2.14}, "Cl1": {"Vzz_1e21_V_per_m2": 7.75, "asymmetry": 0.05, "isotope": "35Cl", "quadrupole_coupling_size_MHz": 15.3, "highest_NQR_line_MHz": 7.66}, "Cl2": {"Vzz_1e21_V_per_m2": 23.2, "asymmetry": 0.01, "isotope": "35Cl", "quadrupole_coupling_size_MHz": 45.8, "highest_NQR_line_MHz": 22.9}, "Cl3": {"Vzz_1e21_V_per_m2": 8.31, "asymmetry": 0.06, "isotope": "35Cl", "quadrupole_coupling_size_MHz": 16.4, "highest_NQR_line_MHz": 8.22}, "Cl4": {"Vzz_1e21_V_per_m2": 23.5, "asymmetry": 0.02, "isotope": "35Cl", "quadrupole_coupling_size_MHz": 46.4, "highest_NQR_line_MHz": 23.2}}}, "ground_state": {"method": "r²SCAN+rVV10", "program": "dft", "energy_above_hull_meV_per_atom": 0, "magnetic_order": "none"}, "notes_on_the_results": {"notes": ["By Löwdin's projections, Bi's p orbital along the axis of Vzz holds 0.62 electrons, and the two across it 0.62 each on average. These counts move charge from anions to cations, so they compare only between sites with like neighbours, and to about 0.03 electron. In our tests an imbalance of under 0.2 electron followed the gradient poorly.", "The remaining notes are on the crystal's structure and ground state.", "The ground state's band edges weren't searched for again with spin–orbit coupling, so its gap with that may be too wide.", "Spin–orbit coupling narrows the gap in r²SCAN+rVV10 little, if at all. In our tests on such compounds of Pb, Bi or Po, that gap was typically 20 to 30% narrower than HSE06's, which may itself be too wide."]}, "run_times": {"this_property": ["r²SCAN+rVV10 single point with electric field gradients (36 atoms, 36 k-points, 800 eV cutoff): 84 s on 16 vCPUs (AMD EPYC).", "r²SCAN+rVV10 single point (36 atoms, 36 k-points): 39 s on 16 vCPUs (AMD EPYC).", "Together these used 33 vCPU-minutes."]}}